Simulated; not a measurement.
{"material": "amorphous La₀.₆Tm₀.₄O₁.₅ on 4H-SiC", "family": "amorphous insulators on GaN and silicon carbide", "design": {"channel": "4H-SiC", "host": "La", "guest": "Tm", "share": 0.4, "nitrogen": 0}, "what": "one periodic stack of partly crystallised La₀.₆Tm₀.₄O₁.₅ and 4H-SiC(0001), with two interfaces", "formula": "La20Tm14C120H24O63Si120", "method": "Quenched from the melt with the learned potential PET-MAD, and partly relaxed in r²SCAN (our DFT code) with the channel's inner planes held. The barriers use this stack's line-up, HSE06 edges for the channel, and dielectric-dependent PBE0 edges for the vibrating glass. The channel is two mirrored halves, whose backs are capped with hydrogen and face each other across a gap.", "check_against_measurements": {"summary": "Barriers for holes were compared with 18 photoemission values from three groups, mostly of simple oxides on GaN. A change of insulator within one group's values was 0.63 eV off, against 1.03 eV for predicting no change, but among the metal oxides alone it was hardly better than predicting no change. Barriers for electrons failed the same check (1.6 eV off, no better than no change), and oxynitrides, the interface's own dipole and the other properties are unchecked.", "properties": {"barrier for holes": {"bar": "missed, with an error in a change of 0.63 eV, where 0.5 was allowed and predicting no change gives 1.03", "least_change_taken_as_resolved": "0.65 eV"}}, "failed": {"barrier for electrons": "an error in a change of 1.63 eV, against a bar of 0.50 and 1.60 for predicting no change"}}, "known_limit": "Against 12 measured cases on GaN and SiC, ten of this method's conduction edges were within about 0.8 eV, as often high as low. MgO's was about 3 eV too low, and that of an oxide of Al and Ti 1.5 eV too high. So a change in the barrier for electrons between insulators was no better than predicting none. Where our DFT code holds a lanthanide's 4f shell in the core, it uses pslibrary's PAW files with an added f projector. That projector was set by agreement with VASP, so a repeat in VASP isn't wholly independent.", "caveats": ["The learned potential treated Tm as Lu. DFT has Tm with its 4f shell in the core, so the edges leave out any 4f levels.", "By our own rule, a cell is partly crystallised if its cations' strongest Bragg peak is over half a perfect crystal's. Glassy ones have 0.15 to 0.4 of it, and some lie between.", "The hybrid's gaps of these glasses can miss those of real films by about 2 eV either way. Silica's is 9.9 eV against a measured 8.9 (Afanas'ev and Stesmans, 2000), and MgO's barriers on GaN are 2.3 eV for holes and 0.1 for electrons, against a measured 1.2 and 2.8 (Supardan and colleagues, 2019)."], "quench_ps": 13.8, "partly_crystallised": true, "strongest_bragg_peak_of_the_cations": 0.51, "barriers_ev": {"electrons": -0.418, "holes": 2.661}, "r2scan_gap_at_one_k_point_ev": 1.276, "largest_force_left_ev_angstrom": 0.436, "structure_from_learned_potential": {"lattice_angstrom": [[9.228, 5.328, 0.0], [-9.228, 5.328, 0.0], [0.0, 0.0, 45.45]], "sites_fractional": [["Si", 0.9989, 0.4975, 0.6044], ["Si", 0.168, 0.8379, 0.6024], ["Si", 0.996, 0.0005, 0.6022], ["Si", 0.1635, 0.333, 0.6021], ["Si", 0.3348, 0.6693, 0.605], ["Si", 0.3319, 0.1681, 0.604], ["Si", 0.5023, 0.5016, 0.602], ["Si", 0.6689, 0.829, 0.604], ["Si", 0.4999, 0.006, 0.6037], ["Si", 0.671, 0.3393, 0.6032], ["Si", 0.8408, 0.6694, 0.6012], ["Si", 0.8257, 0.1611, 0.6028], ["C", 0.1668, 0.6672, 0.5905], ["C", 0.334, 0.0036, 0.5891], ["C", 0.1666, 0.1676, 0.5893], ["C", 0.3335, 0.5021, 0.5898], ["C", 0.5019, 0.836, 0.591], ["C", 0.4996, 0.333, 0.5896], ["C", 0.6694, 0.666, 0.5885], ["C", 0.8296, 0.9976, 0.5887], ["C", 0.665, 0.1694, 0.5889], ["C", 0.8368, 0.5008, 0.5886], ["C", 0.0031, 0.8378, 0.588], ["C", 0.9958, 0.3307, 0.5893], ["Si", 0.1666, 0.6665, 0.5483], ["Si", 0.3336, 0.0009, 0.5477], ["Si", 0.1669, 0.1667, 0.5476], ["Si", 0.3333, 0.5008, 0.5479], ["Si", 0.5003, 0.8339, 0.5485], ["Si", 0.4997, 0.3328, 0.5478], ["Si", 0.6671, 0.6668, 0.5473], ["Si", 0.8323, 0.9993, 0.5475], ["Si", 0.6662, 0.1671, 0.5476], ["Si", 0.8341, 0.4997, 0.5475], ["Si", 0.0007, 0.8342, 0.5471], ["Si", 0.9989, 0.3329, 0.5478], ["C", 0.1667, 0.5, 0.5338], ["C", 0.3333, 0.8333, 0.5338], ["C", 0.1667, 1.0, 0.5338], ["C", 0.3333, 0.3333, 0.5338], ["C", 0.5, 0.6667, 0.5338], ["C", 0.5, 0.1667, 0.5338], ["C", 0.6667, 0.5, 0.5338], ["C", 0.8333, 0.8333, 0.5338], ["C", 0.6667, 1.0, 0.5338], ["C", 0.8333, 0.3333, 0.5338], ["C", 0.0, 0.6667, 0.5338], ["C", 0.0, 0.1667, 0.5338], ["Si", 0.1667, 0.5, 0.4922], ["Si", 0.3333, 0.8333, 0.4922], ["Si", 0.1667, 1.0, 0.4922], ["Si", 0.3333, 0.3333, 0.4922], ["Si", 0.5, 0.6667, 0.4922], ["Si", 0.5, 0.1667, 0.4922], ["Si", 0.6667, 0.5, 0.4922], ["Si", 0.8333, 0.8333, 0.4922], ["Si", 0.6667, 1.0, 0.4922], ["Si", 0.8333, 0.3333, 0.4922], ["Si", 0.0, 0.6667, 0.4922], ["Si", 0.0, 0.1667, 0.4922], ["C", 0.1667, 0.6667, 0.4783], ["C", 0.3333, 0.0, 0.4783], ["C", 0.1667, 0.1667, 0.4783], ["C", 0.3333, 0.5, 0.4783], ["C", 0.5, 0.8333, 0.4783], ["C", 0.5, 0.3333, 0.4783], ["C", 0.6667, 0.6667, 0.4783], ["C", 0.8333, 0.0, 0.4783], ["C", 0.6667, 0.1667, 0.4783], ["C", 0.8333, 0.5, 0.4783], ["C", 0.0, 0.8333, 0.4783], ["C", 0.0, 0.3333, 0.4783], ["Si", 0.1667, 0.6667, 0.4367], ["Si", 0.3333, 0.0, 0.4367], ["Si", 0.1667, 0.1667, 0.4367], ["Si", 0.3333, 0.5, 0.4367], ["Si", 0.5, 0.8333, 0.4367], ["Si", 0.5, 0.3333, 0.4367], ["Si", 0.6667, 0.6667, 0.4367], ["Si", 0.8333, 0.0, 0.4367], ["Si", 0.6667, 0.1667, 0.4367], ["Si", 0.8333, 0.5, 0.4367], ["Si", 0.0, 0.8333, 0.4367], ["Si", 0.0, 0.3333, 0.4367], ["C", 1.0, 0.5, 0.423], ["C", 0.1667, 0.8333, 0.423], ["C", 0.0, 0.0, 0.423], ["C", 0.1667, 0.3333, 0.423], ["C", 0.3333, 0.6667, 0.423], ["C", 0.3333, 0.1667, 0.423], ["C", 0.5, 0.5, 0.423], ["C", 0.6667, 0.8333, 0.423], ["C", 0.5, 1.0, 0.423], ["C", 0.6667, 0.3333, 0.423], ["C", 0.8333, 0.6667, 0.423], ["C", 0.8333, 0.1667, 0.423], ["Si", 1.0, 0.5, 0.3814], ["Si", 0.1667, 0.8333, 0.3814], ["Si", 0.0, 0.0, 0.3814], ["Si", 0.1667, 0.3333, 0.3814], ["Si", 0.3333, 0.6667, 0.3814], ["Si", 0.3333, 0.1667, 0.3814], ["Si", 0.5, 0.5, 0.3814], ["Si", 0.6667, 0.8333, 0.3814], ["Si", 0.5, 1.0, 0.3814], ["Si", 0.6667, 0.3333, 0.3814], ["Si", 0.8333, 0.6667, 0.3814], ["Si", 0.8333, 0.1667, 0.3814], ["C", 0.1667, 0.6667, 0.3675], ["C", 0.3333, 0.0, 0.3675], ["C", 0.1667, 0.1667, 0.3675], ["C", 0.3333, 0.5, 0.3675], ["C", 0.5, 0.8333, 0.3675], ["C", 0.5, 0.3333, 0.3675], ["C", 0.6667, 0.6667, 0.3675], ["C", 0.8333, 0.0, 0.3675], ["C", 0.6667, 0.1667, 0.3675], ["C", 0.8333, 0.5, 0.3675], ["C", 0.0, 0.8333, 0.3675], ["C", 0.0, 0.3333, 0.3675], ["H", 0.1667, 0.6667, 0.3439], ["H", 0.3333, 0.0, 0.3439], ["H", 0.1667, 0.1667, 0.3439], ["H", 0.3333, 0.5, 0.3439], ["H", 0.5, 0.8333, 0.3439], ["H", 0.5, 0.3333, 0.3439], ["H", 0.6667, 0.6667, 0.3439], ["H", 0.8333, 0.0, 0.3439], ["H", 0.6667, 0.1667, 0.3439], ["H", 0.8333, 0.5, 0.3439], ["H", 0.0, 0.8333, 0.3439], ["H", 0.0, 0.3333, 0.3439], ["Si", 0.9991, 0.4981, 0.9999], ["Si", 0.1676, 0.84, 0.0002], ["Si", 0.997, 0.0003, 0.9997], ["Si", 0.1713, 0.3335, 0.999], ["Si", 0.3277, 0.6704, 0.001], ["Si", 0.3423, 0.168, 0.0009], ["Si", 0.5032, 0.4984, 0.0007], ["Si", 0.6596, 0.8271, 0.999], ["Si", 0.4976, 0.9947, 0.0018], ["Si", 0.668, 0.3349, 0.0006], ["Si", 0.8375, 0.6695, 1.0], ["Si", 0.8292, 0.1641, 0.9983], ["C", 0.1616, 0.6682, 0.0142], ["C", 0.3344, 1.0, 0.0151], ["C", 0.1696, 0.1663, 0.0128], ["C", 0.3348, 0.5021, 0.0129], ["C", 0.4981, 0.8299, 0.015], ["C", 0.5028, 0.3347, 0.0151], ["C", 0.6685, 0.6662, 0.0137], ["C", 0.8285, 0.9978, 0.0127], ["C", 0.6661, 0.1664, 0.0137], ["C", 0.8348, 0.5009, 0.0139], ["C", 0.9999, 0.8363, 0.0141], ["C", 0.0006, 0.3303, 0.0126], ["Si", 0.1655, 0.6671, 0.0555], ["Si", 0.3332, 0.9998, 0.0559], ["Si", 0.167, 0.1666, 0.0549], ["Si", 0.3335, 0.5003, 0.0551], ["Si", 0.4999, 0.8325, 0.0558], ["Si", 0.5006, 0.3336, 0.056], ["Si", 0.6672, 0.6668, 0.0553], ["Si", 0.8321, 0.9996, 0.0548], ["Si", 0.667, 0.1668, 0.0553], ["Si", 0.8337, 0.5004, 0.0554], ["Si", 0.9999, 0.8338, 0.0554], ["Si", 0.0, 0.3325, 0.0548], ["C", 0.1667, 0.5, 0.0691], ["C", 0.3333, 0.8333, 0.0691], ["C", 0.1667, 1.0, 0.0691], ["C", 0.3333, 0.3333, 0.0691], ["C", 0.5, 0.6667, 0.0691], ["C", 0.5, 0.1667, 0.0691], ["C", 0.6667, 0.5, 0.0691], ["C", 0.8333, 0.8333, 0.0691], ["C", 0.6667, 1.0, 0.0691], ["C", 0.8333, 0.3333, 0.0691], ["C", 0.0, 0.6667, 0.0691], ["C", 0.0, 0.1667, 0.0691], ["Si", 0.1667, 0.5, 0.1108], ["Si", 0.3333, 0.8333, 0.1108], ["Si", 0.1667, 1.0, 0.1108], ["Si", 0.3333, 0.3333, 0.1108], ["Si", 0.5, 0.6667, 0.1108], ["Si", 0.5, 0.1667, 0.1108], ["Si", 0.6667, 0.5, 0.1108], ["Si", 0.8333, 0.8333, 0.1108], ["Si", 0.6667, 1.0, 0.1108], ["Si", 0.8333, 0.3333, 0.1108], ["Si", 0.0, 0.6667, 0.1108], ["Si", 0.0, 0.1667, 0.1108], ["C", 0.1667, 0.6667, 0.1247], ["C", 0.3333, 0.0, 0.1247], ["C", 0.1667, 0.1667, 0.1247], ["C", 0.3333, 0.5, 0.1247], ["C", 0.5, 0.8333, 0.1247], ["C", 0.5, 0.3333, 0.1247], ["C", 0.6667, 0.6667, 0.1247], ["C", 0.8333, 0.0, 0.1247], ["C", 0.6667, 0.1667, 0.1247], ["C", 0.8333, 0.5, 0.1247], ["C", 0.0, 0.8333, 0.1247], ["C", 0.0, 0.3333, 0.1247], ["Si", 0.1667, 0.6667, 0.1662], ["Si", 0.3333, 0.0, 0.1662], ["Si", 0.1667, 0.1667, 0.1662], ["Si", 0.3333, 0.5, 0.1662], ["Si", 0.5, 0.8333, 0.1662], ["Si", 0.5, 0.3333, 0.1662], ["Si", 0.6667, 0.6667, 0.1662], ["Si", 0.8333, 0.0, 0.1662], ["Si", 0.6667, 0.1667, 0.1662], ["Si", 0.8333, 0.5, 0.1662], ["Si", 0.0, 0.8333, 0.1662], ["Si", 0.0, 0.3333, 0.1662], ["C", 1.0, 0.5, 0.1799], ["C", 0.1667, 0.8333, 0.1799], ["C", 0.0, 0.0, 0.1799], ["C", 0.1667, 0.3333, 0.1799], ["C", 0.3333, 0.6667, 0.1799], ["C", 0.3333, 0.1667, 0.1799], ["C", 0.5, 0.5, 0.1799], ["C", 0.6667, 0.8333, 0.1799], ["C", 0.5, 1.0, 0.1799], ["C", 0.6667, 0.3333, 0.1799], ["C", 0.8333, 0.6667, 0.1799], ["C", 0.8333, 0.1667, 0.1799], ["Si", 1.0, 0.5, 0.2216], ["Si", 0.1667, 0.8333, 0.2216], ["Si", 0.0, 0.0, 0.2216], ["Si", 0.1667, 0.3333, 0.2216], ["Si", 0.3333, 0.6667, 0.2216], ["Si", 0.3333, 0.1667, 0.2216], ["Si", 0.5, 0.5, 0.2216], ["Si", 0.6667, 0.8333, 0.2216], ["Si", 0.5, 1.0, 0.2216], ["Si", 0.6667, 0.3333, 0.2216], ["Si", 0.8333, 0.6667, 0.2216], ["Si", 0.8333, 0.1667, 0.2216], ["C", 0.1667, 0.6667, 0.2355], ["C", 0.3333, 0.0, 0.2355], ["C", 0.1667, 0.1667, 0.2355], ["C", 0.3333, 0.5, 0.2355], ["C", 0.5, 0.8333, 0.2355], ["C", 0.5, 0.3333, 0.2355], ["C", 0.6667, 0.6667, 0.2355], ["C", 0.8333, 0.0, 0.2355], ["C", 0.6667, 0.1667, 0.2355], ["C", 0.8333, 0.5, 0.2355], ["C", 0.0, 0.8333, 0.2355], ["C", 0.0, 0.3333, 0.2355], ["H", 0.1667, 0.6667, 0.259], ["H", 0.3333, 0.0, 0.259], ["H", 0.1667, 0.1667, 0.259], ["H", 0.3333, 0.5, 0.259], ["H", 0.5, 0.8333, 0.259], ["H", 0.5, 0.3333, 0.259], ["H", 0.6667, 0.6667, 0.259], ["H", 0.8333, 0.0, 0.259], ["H", 0.6667, 0.1667, 0.259], ["H", 0.8333, 0.5, 0.259], ["H", 0.0, 0.8333, 0.259], ["H", 0.0, 0.3333, 0.259], ["La", 0.4081, 0.5924, 0.9356], ["La", 0.7036, 0.6251, 0.67], ["O", 0.9871, 0.0003, 0.6378], ["O", 0.5237, 0.3827, 0.6932], ["O", 0.6242, 0.6369, 0.9081], ["O", 0.5847, 0.1194, 0.7041], ["O", 0.5076, 0.5033, 0.638], ["La", 0.5594, 0.8894, 0.6729], ["O", 0.9921, 0.0032, 0.9637], ["O", 0.9514, 0.2858, 0.7421], ["O", 0.174, 0.5122, 0.911], ["O", 0.6934, 0.4885, 0.8405], ["O", 0.0662, 0.6674, 0.8632], ["O", 0.5076, 0.8273, 0.7546], ["O", 0.949, 0.8925, 0.7532], ["O", 0.3278, 0.1659, 0.6413], ["O", 0.7128, 0.6007, 0.7462], ["O", 0.1813, 0.5044, 0.8046], ["Tm", 0.7413, 0.5807, 0.7963], ["La", 0.6099, 0.6604, 0.8568], ["O", 0.4915, 0.9786, 0.9665], ["La", 0.0616, 0.8937, 0.8631], ["La", 0.5921, 0.9207, 0.8026], ["O", 0.1078, 0.1913, 0.794], ["O", 0.3473, 0.0135, 0.9025], ["La", 0.3317, 0.4265, 0.6736], ["O", 0.311, 0.6781, 0.9655], ["La", 0.8094, 0.9024, 0.9248], ["O", 0.0277, 0.7864, 0.6925], ["O", 0.1605, 0.5015, 0.693], ["O", 0.6861, 0.752, 0.8041], ["O", 0.942, 0.3406, 0.852], ["O", 0.5908, 0.1239, 0.7764], ["La", 0.2997, 0.6236, 0.7339], ["Tm", 0.6947, 0.8069, 0.7392], ["O", 0.7658, 0.9827, 0.7077], ["O", 0.4275, 0.7452, 0.8543], ["O", 0.0115, 0.8495, 0.9108], ["La", 0.0825, 0.6791, 0.9302], ["La", 0.9401, 0.3056, 0.7959], ["O", 0.3681, 0.1714, 0.9654], ["O", 0.1564, 0.3307, 0.6381], ["La", 0.0983, 0.1529, 0.7397], ["O", 0.8062, 0.1447, 0.6384], ["La", 0.1401, 0.718, 0.8081], ["Tm", 0.4446, 0.9443, 0.8698], ["Tm", 0.8589, 0.4767, 0.864], ["O", 0.1944, 0.7662, 0.7592], ["Tm", 0.7381, 0.1236, 0.7368], ["Tm", 0.1248, 0.9919, 0.6659], ["La", 0.1924, 0.0729, 0.9333], ["O", 0.5171, 0.3974, 0.7888], ["Tm", 0.9143, 0.9535, 0.7983], ["O", 0.1373, 0.1811, 0.6906], ["La", 0.2044, 0.5068, 0.8604], ["O", 0.3188, 0.4203, 0.7492], ["O", 0.6401, 0.9999, 0.8984], ["O", 0.8233, 0.4639, 0.9086], ["O", 0.6699, 0.8089, 0.6399], ["O", 0.9686, 0.7963, 0.816], ["Tm", 0.0117, 0.3199, 0.9365], ["O", 0.3682, 0.4425, 0.8436], ["Tm", 0.8218, 0.1053, 0.8672], ["O", 0.3288, 0.8122, 0.6997], ["O", 0.336, 0.6743, 0.6415], ["O", 0.0027, 0.491, 0.6407], ["La", 0.9687, 0.2735, 0.6716], ["O", 0.5103, 0.4915, 0.9645], ["O", 0.1826, 0.3371, 0.9623], ["O", 0.3091, 0.9658, 0.8331], ["O", 0.6133, 0.1136, 0.8449], ["O", 0.8343, 0.8936, 0.868], ["O", 0.6783, 0.3531, 0.6391], ["O", 0.8603, 0.6748, 0.6364], ["O", 0.3304, 0.1608, 0.7436], ["O", 0.6686, 0.3408, 0.9646], ["La", 0.3878, 0.9851, 0.7385], ["Tm", 0.6941, 0.5163, 0.9368], ["O", 0.7856, 0.0041, 0.768], ["O", 0.828, 0.0699, 0.8218], ["O", 0.9755, 0.156, 0.9045], ["Tm", 0.3062, 0.3948, 0.7981], ["La", 0.9684, 0.6997, 0.7375], ["La", 0.4985, 0.201, 0.8165], ["O", 0.8225, 0.1649, 0.9618], ["O", 0.1685, 0.859, 0.9645], ["O", 0.9972, 0.4904, 0.9638], ["O", 0.5299, 0.6697, 0.7039], ["La", 0.5823, 0.1337, 0.9333], ["O", 0.6403, 0.8066, 0.9632], ["O", 0.1744, 0.8513, 0.6385], ["O", 0.9105, 0.525, 0.79], ["Tm", 0.5243, 0.2104, 0.6669], ["Tm", 0.1607, 0.6796, 0.6663], ["Tm", 0.4966, 0.3902, 0.74], ["O", 0.4988, 0.023, 0.6398], ["O", 0.8465, 0.6722, 0.9636]]}, "structure_after_r2scan": {"lattice_angstrom": [[9.228, 5.328, 0.0], [-9.228, 5.328, 0.0], [0.0, 0.0, 45.45]], "sites_fractional": [["Si", 0.9971, 0.4943, 0.604], ["Si", 0.167, 0.8351, 0.6021], ["Si", 0.9953, 0.9997, 0.6019], ["Si", 0.163, 0.3309, 0.602], ["Si", 0.334, 0.6676, 0.6045], ["Si", 0.3306, 0.1648, 0.6038], ["Si", 0.5006, 0.4994, 0.6019], ["Si", 0.6679, 0.8274, 0.6037], ["Si", 0.4993, 0.0023, 0.6033], ["Si", 0.6697, 0.338, 0.603], ["Si", 0.8396, 0.6682, 0.601], ["Si", 0.8251, 0.1603, 0.6025], ["C", 0.1655, 0.6649, 0.5903], ["C", 0.3333, 0.001, 0.5891], ["C", 0.1661, 0.1659, 0.5892], ["C", 0.3324, 0.5003, 0.5897], ["C", 0.5012, 0.8338, 0.5906], ["C", 0.4982, 0.3311, 0.5897], ["C", 0.6681, 0.6641, 0.5885], ["C", 0.8289, 0.9966, 0.5887], ["C", 0.6642, 0.1682, 0.589], ["C", 0.8356, 0.4995, 0.5886], ["C", 0.0023, 0.8367, 0.588], ["C", 0.9957, 0.3288, 0.5892], ["Si", 0.1663, 0.666, 0.5482], ["Si", 0.3335, 0.0006, 0.5476], ["Si", 0.1669, 0.1664, 0.5476], ["Si", 0.3331, 0.5004, 0.5478], ["Si", 0.5003, 0.8335, 0.5483], ["Si", 0.4994, 0.3323, 0.5478], ["Si", 0.6669, 0.6663, 0.5473], ["Si", 0.8321, 0.9991, 0.5475], ["Si", 0.6661, 0.167, 0.5476], ["Si", 0.8339, 0.4994, 0.5474], ["Si", 0.0006, 0.8342, 0.5471], ["Si", 0.9988, 0.3324, 0.5477], ["C", 0.1667, 0.5, 0.5338], ["C", 0.3333, 0.8333, 0.5338], ["C", 0.1667, 1.0, 0.5338], ["C", 0.3333, 0.3333, 0.5338], ["C", 0.5, 0.6667, 0.5338], ["C", 0.5, 0.1667, 0.5338], ["C", 0.6667, 0.5, 0.5338], ["C", 0.8333, 0.8333, 0.5338], ["C", 0.6667, 1.0, 0.5338], ["C", 0.8333, 0.3333, 0.5338], ["C", 0.0, 0.6667, 0.5338], ["C", 0.0, 0.1667, 0.5338], ["Si", 0.1667, 0.5, 0.4922], ["Si", 0.3333, 0.8333, 0.4922], ["Si", 0.1667, 1.0, 0.4922], ["Si", 0.3333, 0.3333, 0.4922], ["Si", 0.5, 0.6667, 0.4922], ["Si", 0.5, 0.1667, 0.4922], ["Si", 0.6667, 0.5, 0.4922], ["Si", 0.8333, 0.8333, 0.4922], ["Si", 0.6667, 1.0, 0.4922], ["Si", 0.8333, 0.3333, 0.4922], ["Si", 0.0, 0.6667, 0.4922], ["Si", 0.0, 0.1667, 0.4922], ["C", 0.1667, 0.6667, 0.4783], ["C", 0.3333, 0.0, 0.4783], ["C", 0.1667, 0.1667, 0.4783], ["C", 0.3333, 0.5, 0.4783], ["C", 0.5, 0.8333, 0.4783], ["C", 0.5, 0.3333, 0.4783], ["C", 0.6667, 0.6667, 0.4783], ["C", 0.8333, 0.0, 0.4783], ["C", 0.6667, 0.1667, 0.4783], ["C", 0.8333, 0.5, 0.4783], ["C", 0.0, 0.8333, 0.4783], ["C", 0.0, 0.3333, 0.4783], ["Si", 0.1667, 0.6667, 0.4367], ["Si", 0.3333, 0.0, 0.4367], ["Si", 0.1667, 0.1667, 0.4367], ["Si", 0.3333, 0.5, 0.4367], ["Si", 0.5, 0.8333, 0.4367], ["Si", 0.5, 0.3333, 0.4367], ["Si", 0.6667, 0.6667, 0.4367], ["Si", 0.8333, 0.0, 0.4367], ["Si", 0.6667, 0.1667, 0.4367], ["Si", 0.8333, 0.5, 0.4367], ["Si", 0.0, 0.8333, 0.4367], ["Si", 0.0, 0.3333, 0.4367], ["C", 1.0, 0.5, 0.423], ["C", 0.1667, 0.8333, 0.423], ["C", 0.0, 0.0, 0.423], ["C", 0.1667, 0.3333, 0.423], ["C", 0.3333, 0.6667, 0.423], ["C", 0.3333, 0.1667, 0.423], ["C", 0.5, 0.5, 0.423], ["C", 0.6667, 0.8333, 0.423], ["C", 0.5, 1.0, 0.423], ["C", 0.6667, 0.3333, 0.423], ["C", 0.8333, 0.6667, 0.423], ["C", 0.8333, 0.1667, 0.423], ["Si", 1.0, 0.5, 0.3814], ["Si", 0.1667, 0.8333, 0.3814], ["Si", 0.0, 0.0, 0.3814], ["Si", 0.1667, 0.3333, 0.3814], ["Si", 0.3333, 0.6667, 0.3814], ["Si", 0.3333, 0.1667, 0.3814], ["Si", 0.5, 0.5, 0.3814], ["Si", 0.6667, 0.8333, 0.3814], ["Si", 0.5, 1.0, 0.3814], ["Si", 0.6667, 0.3333, 0.3814], ["Si", 0.8333, 0.6667, 0.3814], ["Si", 0.8333, 0.1667, 0.3814], ["C", 0.1667, 0.6667, 0.3675], ["C", 0.3333, 0.0, 0.3675], ["C", 0.1667, 0.1667, 0.3675], ["C", 0.3333, 0.5, 0.3675], ["C", 0.5, 0.8333, 0.3675], ["C", 0.5, 0.3333, 0.3675], ["C", 0.6667, 0.6667, 0.3675], ["C", 0.8333, 0.0, 0.3675], ["C", 0.6667, 0.1667, 0.3675], ["C", 0.8333, 0.5, 0.3675], ["C", 0.0, 0.8333, 0.3675], ["C", 0.0, 0.3333, 0.3675], ["H", 0.1667, 0.6667, 0.3439], ["H", 0.3333, 0.0, 0.3439], ["H", 0.1667, 0.1667, 0.3439], ["H", 0.3333, 0.5, 0.3439], ["H", 0.5, 0.8333, 0.3439], ["H", 0.5, 0.3333, 0.3439], ["H", 0.6667, 0.6667, 0.3439], ["H", 0.8333, 0.0, 0.3439], ["H", 0.6667, 0.1667, 0.3439], ["H", 0.8333, 0.5, 0.3439], ["H", 0.0, 0.8333, 0.3439], ["H", 0.0, 0.3333, 0.3439], ["Si", 0.9984, 0.4971, 0.9997], ["Si", 0.1674, 0.8393, 0.0004], ["Si", 0.9989, 0.0005, 0.0001], ["Si", 0.1734, 0.3346, 0.9996], ["Si", 0.3283, 0.6725, 0.0006], ["Si", 0.3383, 0.1684, 0.0006], ["Si", 0.5055, 0.4982, 0.001], ["Si", 0.6598, 0.8278, 0.9997], ["Si", 0.4978, 0.9982, 0.0005], ["Si", 0.666, 0.3324, 0.0009], ["Si", 0.8369, 0.6693, 0.0002], ["Si", 0.8309, 0.1641, 0.9992], ["C", 0.1614, 0.6674, 0.0139], ["C", 0.3342, 0.001, 0.0146], ["C", 0.1684, 0.1669, 0.0134], ["C", 0.337, 0.5044, 0.0127], ["C", 0.498, 0.8327, 0.0143], ["C", 0.5013, 0.3329, 0.015], ["C", 0.6689, 0.6668, 0.014], ["C", 0.8297, 0.9976, 0.0128], ["C", 0.667, 0.1661, 0.0137], ["C", 0.8339, 0.5, 0.0136], ["C", 0.0003, 0.8358, 0.0141], ["C", 0.0017, 0.3312, 0.0126], ["Si", 0.1653, 0.6669, 0.0554], ["Si", 0.3334, 0.0001, 0.0556], ["Si", 0.1669, 0.1665, 0.0552], ["Si", 0.3342, 0.501, 0.055], ["Si", 0.4997, 0.8332, 0.0555], ["Si", 0.5002, 0.333, 0.0559], ["Si", 0.6672, 0.6668, 0.0554], ["Si", 0.8323, 0.9993, 0.0549], ["Si", 0.6668, 0.1664, 0.0553], ["Si", 0.8336, 0.5001, 0.0552], ["Si", 0.9999, 0.8337, 0.0554], ["Si", 0.0001, 0.3326, 0.0549], ["C", 0.1667, 0.5, 0.0691], ["C", 0.3333, 0.8333, 0.0691], ["C", 0.1667, 1.0, 0.0691], ["C", 0.3333, 0.3333, 0.0691], ["C", 0.5, 0.6667, 0.0691], ["C", 0.5, 0.1667, 0.0691], ["C", 0.6667, 0.5, 0.0691], ["C", 0.8333, 0.8333, 0.0691], ["C", 0.6667, 1.0, 0.0691], ["C", 0.8333, 0.3333, 0.0691], ["C", 0.0, 0.6667, 0.0691], ["C", 0.0, 0.1667, 0.0691], ["Si", 0.1667, 0.5, 0.1108], ["Si", 0.3333, 0.8333, 0.1108], ["Si", 0.1667, 1.0, 0.1108], ["Si", 0.3333, 0.3333, 0.1108], ["Si", 0.5, 0.6667, 0.1108], ["Si", 0.5, 0.1667, 0.1108], ["Si", 0.6667, 0.5, 0.1108], ["Si", 0.8333, 0.8333, 0.1108], ["Si", 0.6667, 1.0, 0.1108], ["Si", 0.8333, 0.3333, 0.1108], ["Si", 0.0, 0.6667, 0.1108], ["Si", 0.0, 0.1667, 0.1108], ["C", 0.1667, 0.6667, 0.1247], ["C", 0.3333, 0.0, 0.1247], ["C", 0.1667, 0.1667, 0.1247], ["C", 0.3333, 0.5, 0.1247], ["C", 0.5, 0.8333, 0.1247], ["C", 0.5, 0.3333, 0.1247], ["C", 0.6667, 0.6667, 0.1247], ["C", 0.8333, 0.0, 0.1247], ["C", 0.6667, 0.1667, 0.1247], ["C", 0.8333, 0.5, 0.1247], ["C", 0.0, 0.8333, 0.1247], ["C", 0.0, 0.3333, 0.1247], ["Si", 0.1667, 0.6667, 0.1662], ["Si", 0.3333, 0.0, 0.1662], ["Si", 0.1667, 0.1667, 0.1662], ["Si", 0.3333, 0.5, 0.1662], ["Si", 0.5, 0.8333, 0.1662], ["Si", 0.5, 0.3333, 0.1662], ["Si", 0.6667, 0.6667, 0.1662], ["Si", 0.8333, 0.0, 0.1662], ["Si", 0.6667, 0.1667, 0.1662], ["Si", 0.8333, 0.5, 0.1662], ["Si", 0.0, 0.8333, 0.1662], ["Si", 0.0, 0.3333, 0.1662], ["C", 1.0, 0.5, 0.1799], ["C", 0.1667, 0.8333, 0.1799], ["C", 0.0, 0.0, 0.1799], ["C", 0.1667, 0.3333, 0.1799], ["C", 0.3333, 0.6667, 0.1799], ["C", 0.3333, 0.1667, 0.1799], ["C", 0.5, 0.5, 0.1799], ["C", 0.6667, 0.8333, 0.1799], ["C", 0.5, 1.0, 0.1799], ["C", 0.6667, 0.3333, 0.1799], ["C", 0.8333, 0.6667, 0.1799], ["C", 0.8333, 0.1667, 0.1799], ["Si", 1.0, 0.5, 0.2216], ["Si", 0.1667, 0.8333, 0.2216], ["Si", 0.0, 0.0, 0.2216], ["Si", 0.1667, 0.3333, 0.2216], ["Si", 0.3333, 0.6667, 0.2216], ["Si", 0.3333, 0.1667, 0.2216], ["Si", 0.5, 0.5, 0.2216], ["Si", 0.6667, 0.8333, 0.2216], ["Si", 0.5, 1.0, 0.2216], ["Si", 0.6667, 0.3333, 0.2216], ["Si", 0.8333, 0.6667, 0.2216], ["Si", 0.8333, 0.1667, 0.2216], ["C", 0.1667, 0.6667, 0.2355], ["C", 0.3333, 0.0, 0.2355], ["C", 0.1667, 0.1667, 0.2355], ["C", 0.3333, 0.5, 0.2355], ["C", 0.5, 0.8333, 0.2355], ["C", 0.5, 0.3333, 0.2355], ["C", 0.6667, 0.6667, 0.2355], ["C", 0.8333, 0.0, 0.2355], ["C", 0.6667, 0.1667, 0.2355], ["C", 0.8333, 0.5, 0.2355], ["C", 0.0, 0.8333, 0.2355], ["C", 0.0, 0.3333, 0.2355], ["H", 0.1667, 0.6667, 0.259], ["H", 0.3333, 0.0, 0.259], ["H", 0.1667, 0.1667, 0.259], ["H", 0.3333, 0.5, 0.259], ["H", 0.5, 0.8333, 0.259], ["H", 0.5, 0.3333, 0.259], ["H", 0.6667, 0.6667, 0.259], ["H", 0.8333, 0.0, 0.259], ["H", 0.6667, 0.1667, 0.259], ["H", 0.8333, 0.5, 0.259], ["H", 0.0, 0.8333, 0.259], ["H", 0.0, 0.3333, 0.259], ["La", 0.4132, 0.5896, 0.9376], ["La", 0.7023, 0.6124, 0.6694], ["O", 0.9877, 0.0028, 0.6377], ["O", 0.5198, 0.3669, 0.6938], ["O", 0.6255, 0.6328, 0.9084], ["O", 0.5796, 0.1036, 0.7037], ["O", 0.5042, 0.4999, 0.6382], ["La", 0.5531, 0.8753, 0.6729], ["O", 0.9974, 0.0026, 0.9639], ["O", 0.9458, 0.268, 0.7418], ["O", 0.1812, 0.5073, 0.9116], ["O", 0.6959, 0.4992, 0.8421], ["O", 0.0445, 0.6254, 0.8613], ["O", 0.5108, 0.8268, 0.7517], ["O", 0.9439, 0.8789, 0.7509], ["O", 0.3253, 0.159, 0.6415], ["O", 0.71, 0.5845, 0.7467], ["O", 0.1777, 0.4903, 0.8036], ["Tm", 0.7428, 0.5718, 0.7972], ["La", 0.5964, 0.6443, 0.8567], ["O", 0.4961, 0.9957, 0.9649], ["La", 0.0588, 0.8514, 0.8638], ["La", 0.5626, 0.8905, 0.8009], ["O", 0.0924, 0.1716, 0.7974], ["O", 0.2948, 0.9462, 0.8956], ["La", 0.33, 0.4099, 0.6738], ["O", 0.3112, 0.6822, 0.9648], ["La", 0.8122, 0.8871, 0.9278], ["O", 0.0172, 0.7673, 0.6916], ["O", 0.1573, 0.4899, 0.6926], ["O", 0.6737, 0.7358, 0.8044], ["O", 0.9511, 0.317, 0.8521], ["O", 0.5963, 0.117, 0.7755], ["La", 0.2943, 0.6079, 0.7331], ["Tm", 0.6979, 0.7954, 0.7396], ["O", 0.7644, 0.9656, 0.7074], ["O", 0.4308, 0.7411, 0.8531], ["O", 0.988, 0.817, 0.9108], ["La", 0.101, 0.6782, 0.9307], ["La", 0.9255, 0.2806, 0.7962], ["O", 0.3504, 0.174, 0.9647], ["O", 0.1568, 0.3265, 0.6381], ["La", 0.0834, 0.1323, 0.7413], ["O", 0.8051, 0.1454, 0.6383], ["La", 0.1282, 0.6892, 0.8073], ["Tm", 0.4591, 0.9464, 0.869], ["Tm", 0.8184, 0.4158, 0.8634], ["O", 0.1904, 0.744, 0.7587], ["Tm", 0.7305, 0.1022, 0.7371], ["Tm", 0.1182, 0.9791, 0.6654], ["La", 0.1907, 0.0521, 0.9321], ["O", 0.512, 0.3869, 0.7896], ["Tm", 0.8947, 0.9364, 0.8051], ["O", 0.1349, 0.1662, 0.6919], ["La", 0.1972, 0.4995, 0.8608], ["O", 0.3119, 0.4071, 0.7506], ["O", 0.6554, 0.9825, 0.8965], ["O", 0.7939, 0.4092, 0.9091], ["O", 0.668, 0.8069, 0.6396], ["O", 0.9659, 0.7747, 0.8103], ["Tm", 0.0223, 0.315, 0.9368], ["O", 0.3644, 0.4354, 0.8446], ["Tm", 0.8436, 0.0919, 0.8681], ["O", 0.3207, 0.8022, 0.6993], ["O", 0.3349, 0.6729, 0.641], ["O", 0.999, 0.4837, 0.6402], ["La", 0.9675, 0.2562, 0.6716], ["O", 0.5194, 0.4918, 0.9648], ["O", 0.1902, 0.3419, 0.9631], ["O", 0.3579, 0.9458, 0.8257], ["O", 0.6231, 0.1815, 0.8569], ["O", 0.8748, 0.907, 0.857], ["O", 0.6748, 0.3524, 0.6391], ["O", 0.8598, 0.6757, 0.6363], ["O", 0.3245, 0.148, 0.7453], ["O", 0.664, 0.3326, 0.9648], ["La", 0.3807, 0.9726, 0.7378], ["Tm", 0.6989, 0.5097, 0.937], ["O", 0.7877, 0.9914, 0.7692], ["O", 0.7759, 0.0476, 0.8232], ["O", 0.9881, 0.1406, 0.907], ["Tm", 0.2953, 0.375, 0.7994], ["La", 0.9654, 0.6906, 0.7371], ["La", 0.5102, 0.1955, 0.8148], ["O", 0.828, 0.1643, 0.9622], ["O", 0.168, 0.8552, 0.9643], ["O", 0.9978, 0.4868, 0.9632], ["O", 0.5232, 0.6506, 0.7044], ["La", 0.6323, 0.1458, 0.9325], ["O", 0.6402, 0.8082, 0.9637], ["O", 0.1716, 0.8441, 0.6383], ["O", 0.8888, 0.4833, 0.7946], ["Tm", 0.5231, 0.1987, 0.6659], ["Tm", 0.1557, 0.6682, 0.6654], ["Tm", 0.4899, 0.3786, 0.7408], ["O", 0.4983, 0.0142, 0.6395], ["O", 0.8437, 0.6724, 0.9638]]}, "definitions": "The barrier for holes is the channel's valence edge less the insulator's, and that for electrons is the insulator's conduction edge less the channel's. By our own rule, the glass's valence edge passes over one filled level for every 20 anions, which in oxides usually puts it 0.2 to 0.7 eV under the highest, and with nitrogen can put it further. Its conduction edge passes over up to as many empty levels that are spread over fewer than ten atoms.", "run_times": ["r²SCAN and HSE06 on the channel's crystal in our DFT code (8 atoms): 8 s on 16 vCPUs (Intel Xeon).", "melt, quench and vibrations of the glass with PET-MAD, 6 runs (95 atoms): 952 to 1,703 s each on 4 vCPUs (AMD EPYC, Intel Xeon).", "r²SCAN relaxation of the glass in our DFT code, 6 runs (95 atoms): 260 to 1,126 s each on 16 vCPUs (Intel Xeon).", "levels of the glass in our DFT code, once with HSE06 and twice with dielectric-dependent PBE0, 6 runs (95 atoms): 362 to 819 s each on 16 vCPUs (Intel Xeon).", "melt and quench of the insulator on the channel with PET-MAD, 10 runs (265 atoms): 527 to 1,507 s each on 16 vCPUs (AMD EPYC, Intel Xeon).", "r²SCAN relaxation of the stack in our DFT code, 10 runs (361 atoms): 283 to 789 s each on 16 vCPUs (Intel Xeon)."]}